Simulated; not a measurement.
{"formula": "Y2CoAl8", "space_group": "P4/mmm", "property": "relaxed structure and formation energy", "method": {"name": "r²SCAN", "program": "dft", "known_error": "On alloys and other crystals with few anions or none in our tests, it missed measured formation enthalpies by 0.05 eV per atom and volumes by 1.5% on average. Its competing phases and elements may have used one too. Put on one zero, their energies agreed within 0.13 meV per atom in nine of ten, but about one magnetic run in fifty ended in another state."}, "notes": ["A learned potential took the relaxation's first steps, and DFT finished it. No distortion of lower symmetry was looked for, except any that an order of spins or orbitals brings, so the crystal may be unstable against one.", "The hull is built from a list of measured and predicted phases of these elements, in the same method. Most of those were relaxed by a learned potential and then loosely by DFT, which in a few left the potential's cell as it was.", "In our tests the cohesive energies of 22 transition metals missed by 0.4 eV per atom on average, and a compound carries its elements' errors in proportion.", "The states at the Fermi level are averaged over about 0.1 eV.", "A label such as Al1 counts that element's sites, in the structure's order.", "Our list of phases has no other structure of this formula, so none was compared.", "r²SCAN puts the magnetic metals Cr, Fe and Co too low in energy beside many of their compounds, so one that has been made can seem unstable, most of all where that element is among its competing phases. In our tests, the formation energies of CoSb, Co₂P, Zr₂Co, HfCo₂, FeGe, FeSi and Cr₃Si lay about 0.1 to 0.2 eV per atom above measured ones, but those of Pt's alloys with Cr or Fe (CrPt₃, FePt, FePt₃ and Fe₃Pt) lay about as far below."], "structure": {"cell": {"a": 4.201, "c": 11.095}, "sites": [["Y", "2g", 0, 0, 0.3066], ["Co", "1a", 0, 0, 0], ["Al", "2e", 0, 0.5, 0.5], ["Al", "2h", 0.5, 0.5, 0.3051], ["Al", "4i", 0, 0.5, 0.1155]], "relaxed_in": "r²SCAN", "before_relaxation": {"source": "a calculated one from the Alexandria database", "space_group": "P4/mmm", "cell": {"a": 4.221, "c": 11.139}, "sites": [["Y", "2g", 0, 0, 0.307], ["Co", "1a", 0, 0, 0], ["Al", "2e", 0, 0.5, 0.5], ["Al", "2h", 0.5, 0.5, 0.3061], ["Al", "4i", 0, 0.5, 0.1156]]}}, "values": {"formation_energy_eV_per_atom": -0.446, "energy_above_hull_meV_per_atom": 19, "cohesive_energy_eV_per_atom": 4.24, "band_gap_eV": 0.0, "states_at_fermi_level_per_eV_per_atom": 0.29, "unenhanced_sommerfeld_coefficient_mJ_per_K2_per_mol_of_atoms": 0.67, "density_g_per_cm3": 3.84, "volume_Å3_per_atom": 17.8, "magnetic_order": "none", "dimensions_of_bonding": 3, "is_polar": false, "nearest_neighbours_Å": {"Co–Al": 2.46, "Al–Al": 2.56, "Y–Al": 2.97}, "neighbours": {"Y": "12 Al (4 at 2.97, 4 at 2.98 and 4 at 3.00 Å)", "Co": "8 Al at 2.46 Å [cube]", "Al1": "8 Al (4 at 2.97 and 4 at 3.02 Å) and 4 Y at 3.00 Å [cuboctahedron]", "Al2": "4 Y at 2.97 Å and 8 Al (4 at 2.97 and 4 at 3.02 Å) [cuboctahedron]", "Al3": "2 Co at 2.46 Å, 7 Al (1 at 2.56 and 6 at 2.97 Å) and 2 Y at 2.98 Å"}, "shortest_distances_of_other_pairs_Å": {"Y–Co": 3.4}, "lowest_mixture_of_other_formulas": [{"formula": "YAl3", "space_group": "P6_3/mmc", "share_of_atoms": 0.646, "formation_energy_eV_per_atom": -0.468, "structure_is_from": "the Materials Project"}, {"formula": "Co2Al5", "space_group": "P6_3/mmc", "share_of_atoms": 0.212, "formation_energy_eV_per_atom": -0.408, "structure_is_from": "the Materials Project"}, {"formula": "Y2Co3Al9", "space_group": "Cmcm", "share_of_atoms": 0.141, "formation_energy_eV_per_atom": -0.534, "structure_is_from": "the Materials Project"}], "energy_above_that_mixture_meV_per_atom": 19}, "notes_on_the_results": {"notes": ["The formation energy is relative to hcp Y (ferromagnetic in r²SCAN, unlike the real metal; the moments lower it by about 40 meV per atom), ferromagnetic fcc Co (lower in r²SCAN than its usual form) and fcc Al.", "The relaxed crystal is itself among the listed phases, one from Alexandria.", "No lower state came from starting with parallel or opposed spins."]}, "run_times": {"relaxation_and_ground_state": ["The learned potential PET-OMat, first guess at the structure, which DFT may not use (11 atoms): 8 s on 4 vCPUs (Intel Xeon).", "r²SCAN single point, 7 runs (11 atoms): from 4 s (196 k-points, light settings) to 21 s (432 k-points) on 4 vCPUs, summing to 68 s.", "r²SCAN single point, 3 runs (22 atoms, spin-polarised, light settings): from 11 s (100 k-points) to 23 s (128 k-points) on 16 vCPUs (AMD EPYC), summing to 48 s.", "r²SCAN relaxation, 2 runs (11 atoms): 13 s (196 k-points, 5 steps) and 13 s (432 k-points, 4 steps) on 4 vCPUs (Intel Xeon 6975P-C).", "r²SCAN single point with band energies (11 atoms, 256 k-points, bands at 121 k-points): 13 s on 4 vCPUs (AMD EPYC 9R45).", "Together these used 20 vCPU-minutes."]}}